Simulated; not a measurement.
{"title": "The residual resistivity of IrAl (CsCl type) with vacancies on sites of Al, 11.8 for each 100 of all its sites, which is 24% of its Al sites", "composition, at.%": {"Ir": 56.7, "Al": 43.3}, "the perfect crystal": "IrAl (CsCl type), Pm-3m (221)", "series": ["The residual resistivity of IrAl (CsCl type) with vacancies on sites of Al", "The residual resistivity of IrAl (CsCl type) with defects, about 12 for each 100 of all the crystal's sites", "The residual resistivity of aluminides with vacancies on sites of Al, about 12 for each 100 of all the crystal's sites"], "method": "The Kubo–Greenwood formula, summed by our own script on the levels and velocities of plane-wave PAW DFT in VASP 6.6.1, in r²SCAN, PBEsol and LDA, all on structures that PBEsol relaxed at 400 eV on 2×2×2 k-points. Each method has one self-consistent run on each cell, on 8 other inequivalent k-points, at 400 eV, with a Gaussian smearing of 0.1 eV and the PBE PAW datasets Al and Ir. The runs have no spin, and no moments were tried. A periodic cell conducts perfectly by itself, so each one's conductivity, as a mean over directions, was summed with an added scattering rate η of 0.1 to 0.5 eV (a Lorentzian's half width), and fitted to 1/(ρ + aη) + cη. The result is the cells' mean ρ, and the extrapolation is our own. The atoms are at rest, so it leaves out phonons, as well as grain boundaries, surfaces, spin–orbit coupling and localisation beyond the cell.", "structures found by": "Three supercells of different shapes each had 106 Ir and 106 Al sites. In each, 25 random Al atoms were taken out. Each cell was shaken and relaxed on the learned potential PET-MAD, and PBEsol then relaxed its atoms and its cell. The disorder is frozen in, and wasn't annealed. We didn't calculate whether the crystal would hold so much, or would hold it in this form, so a real film may instead have other defects, clusters or a second phase.", "our tests": "We compared about 680 of our results with about 3 defects for each 100 sites, in PBEsol, with the dilute limit by another method and program, which they needn't match exactly. In hosts with ample carriers, about 530 defects with no spin gave a median of 0.99 times that limit, with four fifths between 0.78 and 1.22 times, and all between 0.3 and 2.5. Another 70 weak scatterers, whose limit is under 5 µΩ·cm, gave 0.8 to 2.3 times, and 34 that were run with spin 0.2 to 1.9. In semimetals and other hosts with few carriers, 46 gave 0.1 to 3.3 times. That leaves out the cases that we call unresolved and ten whose guests lay in another place, and no larger amount was compared. The functionals share these errors, so their spread is no bound on them.", "lab check": "This method narrowly passed its lab check on crystals. r²SCAN (or PBEsol, for three with moments) was off by a factor of 1.32 on average, where our limit for passing is 1.35, against the measured residual resistivities of 21 crystals with 2 to 26% of vacancies or solutes. It gave 0.6 to 1.3 times the measured value, but 3.5 times for one nitride whose perfect crystal is unstable. It put in the right order all ten pairs that differ only in amount, and whose measured values differ by over 20%. None had interstitials or exchanged atoms, and none was of NiAl, TiN, Ru, Mo, Rh or Ir.", "doubts": ["Spin–orbit coupling, which these values lack, raised the resistivity of a lone defect of their sort by 20% in our other runs."], "results": {"r²SCAN": {"the residual resistivity, in µΩ·cm": 42.5, "the same from each cell alone, µΩ·cm": [51.6, 41.0, 34.9], "the same from η of 0.2 to 0.6 eV, µΩ·cm": 43.9, "the same for the perfect crystal, which should give zero, µΩ·cm": 1.2, "states at the Fermi level, per eV and atom": 0.43, "the perfect crystal's states there": 0.18}, "PBEsol": {"the residual resistivity, in µΩ·cm": 41.1, "the same from each cell alone, µΩ·cm": [50.4, 38.9, 34.0], "the same from η of 0.2 to 0.6 eV, µΩ·cm": 42.2, "the same for the perfect crystal, which should give zero, µΩ·cm": 2.0, "states at the Fermi level, per eV and atom": 0.5, "the perfect crystal's states there": 0.19}, "LDA": {"the residual resistivity, in µΩ·cm": 40.5, "the same from each cell alone, µΩ·cm": [49.6, 38.4, 33.5], "the same from η of 0.2 to 0.6 eV, µΩ·cm": 41.6, "the same for the perfect crystal, which should give zero, µΩ·cm": 2.2, "states at the Fermi level, per eV and atom": 0.5, "the perfect crystal's states there": 0.19}}, "the methods' range, as % of their mean": 5, "the resistivity over the number of defects for each 100 of all the sites, µΩ·cm": {"r²SCAN": 3.6, "PBEsol": 3.5, "LDA": 3.4}, "the relaxed cells, in PBEsol": {"density, g/cm³": 14.1, "the perfect crystal's density, g/cm³": 13.6, "swelling over the perfect crystal with as many sites, % by volume (unsure by 0.5 points or more)": -6.2, "the largest principal strain of any cell against the perfect crystal, at equal volumes, % (unsure by up to 2 points)": 0.4, "rms move of the atoms from their sites, Å": 0.11, "shortest and typical distance from an atom of the first element to the nearest of the second, Å": {"Al–Al": [2.69, 2.87], "Al–Ir": [2.43, 2.51], "Ir–Ir": [2.42, 2.83]}}, "the first cell": {"vectors, Å": [[-0.026, -11.699, 5.828], [2.939, -5.881, -11.732], [14.644, 2.957, 2.912]], "atoms, Å": [["Al", 4.34, -10.22, -7.25], ["Al", 4.34, -16.12, -4.46], ["Al", 4.29, -13.19, -4.42], ["Al", 4.36, -10.24, -1.59], ["Al", 4.38, -10.25, 1.45], ["Al", 4.48, -10.3, 4.42], ["Al", 4.26, -7.22, -4.62], ["Al", 4.36, -7.19, -1.62], ["Al", 4.41, -7.28, 1.46], ["Al", 4.39, -7.28, 4.4], ["Al", 4.47, -4.55, -7.15], ["Al", 4.38, -4.32, 1.46], ["Al", 7.35, -10.22, -7.33], ["Al", 4.37, -13.14, 1.44], ["Al", 4.45, -1.46, 1.47], ["Al", 7.3, -16.13, -4.42], ["Al", 7.39, -13.15, -4.43], ["Al", 7.24, -13.18, -1.47], ["Al", 7.25, -10.24, -4.42], ["Al", 7.34, -10.31, -1.52], ["Al", 7.26, -10.32, 1.4], ["Al", 7.24, -7.34, -7.27], ["Al", 7.22, -7.27, -1.65], ["Al", 7.3, -7.3, 1.39], ["Al", 7.34, -7.26, 4.42], ["Al", 7.36, -4.35, -7.31], ["Al", 7.31, -4.33, -1.58], ["Al", 7.27, -4.29, 1.41], ["Al", 7.24, -1.53, -1.57], ["Al", 10.26, -7.36, -7.29], ["Al", 7.3, 1.43, 1.45], ["Al", 10.25, -13.17, -1.5], ["Al", 10.24, -10.25, -4.43], ["Al", 10.19, -10.26, 1.4], ["Al", 10.12, -10.29, 4.39], ["Al", 10.25, -7.35, -4.41], ["Al", 10.22, -7.35, -1.56], ["Al", 10.19, -7.32, 1.44], ["Al", 10.22, -7.29, 4.42], ["Al", 13.08, -13.11, -4.46], ["Al", 10.22, -4.37, -7.26], ["Al", 10.26, -4.37, -4.44], ["Al", 10.18, -4.31, -1.57], ["Al", 10.25, -4.32, 1.44], ["Al", 10.27, -4.3, 4.37], ["Al", 10.21, -1.44, -1.54], ["Al", 10.2, -1.44, 1.46], ["Al", 13.32, -7.36, -7.32], ["Al", 10.27, 1.42, 1.48], ["Al", 13.21, -13.13, -1.57], ["Al", 13.16, -10.31, -1.52], ["Al", 13.2, -10.28, 1.42], ["Al", 13.17, -10.29, 4.34], ["Al", 13.24, -7.42, -4.37], ["Al", 13.26, -7.41, -1.59], ["Al", 13.19, -7.34, 1.36], ["Al", 13.14, -7.28, 4.38], ["Al", 13.14, -7.29, 7.26], ["Al", 13.26, -4.44, -7.36], ["Al", 13.27, -4.4, -4.43], ["Al", 13.25, -4.34, -1.56], ["Al", 13.23, -4.3, 1.34], ["Al", 13.16, -4.33, 4.36], ["Al", 13.22, -1.42, -4.46], ["Al", 13.2, -1.45, -1.5], ["Al", 16.12, -4.41, -7.32], ["Al", 16.14, -13.11, -1.47], ["Al", 16.2, -10.26, 1.42], ["Al", 1.52, -13.37, 1.55], ["Al", 16.12, -7.35, -1.5], ["Al", 1.49, -10.25, -1.53], ["Al", 1.45, -10.28, 1.48], ["Al", 1.41, -10.23, 4.4], ["Al", 16.25, -4.34, -4.31], ["Al", 1.5, -7.24, -1.58], ["Al", 1.39, -7.2, 1.43], ["Al", 4.27, -13.11, -7.38], ["Al", 1.44, -4.38, -1.48], ["Al", 1.36, -4.31, 1.41], ["Al", 1.44, -1.54, -1.46], ["Al", 4.32, -7.4, -10.24], ["Ir", 17.41, -8.64, -5.9], ["Ir", 14.6, 2.93, 2.89], ["Ir", 2.86, -14.61, -5.92], ["Ir", 2.96, -14.67, -2.87], ["Ir", 2.78, -11.75, -5.89], ["Ir", 2.95, -11.74, -2.98], ["Ir", 2.91, -11.72, -0.01], ["Ir", 2.92, -11.73, 2.96], ["Ir", 2.89, -8.83, -8.73], ["Ir", 2.89, -8.86, -5.84], ["Ir", 2.91, -8.72, -3.03], ["Ir", 2.92, -8.74, -0.03], ["Ir", 2.9, -8.75, 2.92], ["Ir", 2.95, -5.86, -8.74], ["Ir", 2.54, -5.46, -5.56], ["Ir", 2.94, -5.64, -3.08], ["Ir", 2.94, -5.8, -0.03], ["Ir", 2.89, -5.8, 2.92], ["Ir", 3.02, -3.01, -5.86], ["Ir", 3.21, -3.03, -2.76], ["Ir", 2.96, -2.9, -0.04], ["Ir", 2.92, -0.03, 0.0], ["Ir", 5.84, -14.63, -5.9], ["Ir", 5.82, -14.65, -2.94], ["Ir", 5.81, -11.72, -5.88], ["Ir", 5.79, -11.74, -2.99], ["Ir", 5.79, -11.75, -0.07], ["Ir", 5.85, -11.73, 2.91], ["Ir", 5.82, -8.78, -8.79], ["Ir", 5.81, -8.76, -5.83], ["Ir", 5.8, -8.73, -3.06], ["Ir", 5.82, -8.77, -0.08], ["Ir", 5.87, -8.77, 2.91], ["Ir", 5.88, -8.76, 5.84], ["Ir", 5.84, -5.9, -8.76], ["Ir", 6.12, -5.79, -5.58], ["Ir", 5.79, -5.65, -3.11], ["Ir", 5.82, -5.81, -0.08], ["Ir", 5.87, -5.8, 2.92], ["Ir", 5.89, -2.95, -5.7], ["Ir", 5.71, -3.1, -3.06], ["Ir", 5.77, -2.91, -0.11], ["Ir", 5.9, -2.89, 2.95], ["Ir", 5.92, -0.08, 0.0], ["Ir", 8.8, -14.62, -2.98], ["Ir", 8.82, -11.67, -5.9], ["Ir", 8.83, -11.71, -2.96], ["Ir", 8.81, -11.78, 0.0], ["Ir", 8.69, -11.74, 2.85], ["Ir", 8.77, -8.79, -5.85], ["Ir", 8.74, -8.79, -2.98], ["Ir", 8.75, -8.78, -0.08], ["Ir", 8.72, -8.79, 2.91], ["Ir", 8.71, -8.79, 5.85], ["Ir", 8.81, -5.89, -8.76], ["Ir", 8.76, -5.88, -5.82], ["Ir", 8.74, -5.84, -3.03], ["Ir", 8.76, -5.82, -0.08], ["Ir", 8.76, -5.8, 2.89], ["Ir", 8.75, -2.86, -5.74], ["Ir", 8.74, -2.84, -3.14], ["Ir", 8.74, -2.88, -0.04], ["Ir", 8.73, -2.89, 2.92], ["Ir", 8.69, -0.05, 0.0], ["Ir", 11.69, -14.65, -2.98], ["Ir", 11.69, -11.62, -5.91], ["Ir", 11.65, -11.69, -3.0], ["Ir", 11.65, -11.7, -0.04], ["Ir", 11.67, -11.71, 2.85], ["Ir", 11.74, -8.82, -5.88], ["Ir", 11.71, -8.85, -2.95], ["Ir", 11.69, -8.8, -0.06], ["Ir", 11.69, -8.78, 2.9], ["Ir", 11.7, -8.8, 5.84], ["Ir", 11.69, -5.9, -8.77], ["Ir", 11.76, -5.88, -5.86], ["Ir", 11.73, -5.85, -2.97], ["Ir", 11.7, -5.83, -0.08], ["Ir", 11.72, -5.84, 2.86], ["Ir", 11.7, -5.77, 5.85], ["Ir", 11.76, -2.92, -5.88], ["Ir", 11.72, -2.89, -3.01], ["Ir", 11.71, -2.88, -0.06], ["Ir", 11.78, -2.87, 2.86], ["Ir", 11.75, 0.0, 0.01], ["Ir", 11.85, -0.06, 2.86], ["Ir", 14.66, -14.64, -3.02], ["Ir", 14.69, -11.61, -3.04], ["Ir", 14.71, -11.69, -0.05], ["Ir", 14.72, -11.75, 2.89], ["Ir", 14.79, -8.82, -5.73], ["Ir", 14.9, -9.1, -3.19], ["Ir", 14.67, -8.83, -0.07], ["Ir", 14.65, -8.79, 2.9], ["Ir", 14.61, -8.8, 5.83], ["Ir", 14.75, -5.92, -5.85], ["Ir", 14.71, -5.88, -2.97], ["Ir", 14.65, -5.84, -0.09], ["Ir", 14.64, -5.83, 2.86], ["Ir", 14.61, -5.79, 5.81], ["Ir", 14.7, -2.91, -5.88], ["Ir", 14.72, -2.86, -2.99], ["Ir", 14.72, -2.85, -0.14], ["Ir", 14.58, -2.84, 2.84], ["Ir", 14.56, -0.04, 0.05], ["Ir", 14.45, 0.0, 2.82]]}, "run_times": ["relaxations with the learned potential PET-MAD, and not DFT, 4 runs (187 to 212 atoms): 33 to 45 s each on 4 vCPUs (AMD EPYC).", "PBEsol relaxation, in VASP, 4 runs (187 to 212 atoms): 726 to 2,407 s each on 32 vCPUs (AMD EPYC, Intel Xeon).", "r²SCAN single point with optical matrix elements, in VASP, 6 runs (187 to 212 atoms): 1,702 to 2,631 s each on 32 vCPUs (AMD EPYC, Intel Xeon).", "PBEsol single point with optical matrix elements, in VASP, 6 runs (187 to 212 atoms): 1,143 to 2,217 s each on 32 vCPUs (AMD EPYC).", "LDA single point with optical matrix elements, in VASP, 6 runs (187 to 212 atoms): 776 to 2,825 s each on 32 vCPUs (AMD EPYC, Intel Xeon)."]}